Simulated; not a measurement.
{"material": "amorphous SiO₂/largely crystalline HfO₂ with an oxide layer of 75% Be and 25% Sr", "family": "dipole layers between amorphous silica and largely crystalline hafnia", "design": {"dopant": "Be", "codopant": "Sr", "share": 25}, "added_cations_1e14_per_cm2": {"Be": 5.44, "Sr": 1.81}, "method": "Learned potentials made this structure. NEP89 quenched the two films, and PET-MAD relaxed them, and then, with every mass set to 25 u, melted the middle of the stack at 5000 K, held it at 3200 K for 4.5 ps, cooled it to 1400 K in 9 ps and then to 100 K, and relaxed it. r²SCAN at 500 eV (PAW, Γ point, dipole correction) then relaxed it for up to 12 steps, towards 0.12 eV/Å. Atoms tagged 0 stayed where the potentials put them, and those tagged 2 moved as one body. The undoped stacks' and crystalline oxides' values were calculated beforehand in the DFT code, with the same PAW files. A threshold shift is the vacuum step of a blank, which is the same stack with a layer of HfO₂, less this stack's.", "check_against_measurements": "This method missed its check: for six elements, differences between mean shifts were 0.32 V off, where 0.25 was allowed and predicting no change gives 0.44. That supports a large change's direction, and not its size. The other quantities are unchecked. No measured shift was compared for Be. Measured with Sr alone, in other stacks: the most negative of five caps of unknown dose (Kirsch et al., Applied Physics Letters, 2008), whose shifts were 0.25 to 0.6 V in size (Sivasubramani et al., VLSI Symposium 2007).", "limits": "There is no silicon channel, gate metal or fixed charge, and the layer was put at the interface by hand. The potentials have no explicit long-range electrostatics. PET-MAD's energies favour large dipoles more than r²SCAN's do, so it probably exaggerates differences between layers. The slab's free faces can set its gap. The melt's height is fixed by an assumed volume for each oxide, which the added thickness mostly repeats.", "note": "This is one small glass. Its step scatters from glass to glass by 0.6 to 1.2 V, depending on the layer, so only the mean of many is a prediction. A state's shares are as the DFT code divides it among the atoms, and another division would give other shares.", "zero_of_the_shifts": "The blank only adds HfO₂ to HfO₂, which should shift nothing, yet its vacuum step lies 0.26 ± 0.05 V from that of the stack with no layer, for an unknown cause. So the zero of these shifts is unsure by about that much, and those from the blank were mostly more negative than the measured ones.", "threshold_shift_of_all_cells_V": {"mean": -0.321, "standard_error": 0.072, "cells": 128, "mean_from_the_stack_with_no_layer": -0.056}, "r2SCAN": {"vacuum_step_hafnia_less_silica_eV": -1.204, "slab_gap_eV": 4.343, "highest_filled_state_shares": {"O": 0.95, "Si": 0.04, "Hf": 0.0, "Be": 0.0, "Sr": 0.01}, "lowest_empty_state_shares": {"O": 0.39, "Si": 0.0, "Hf": 0.61, "Be": 0.0, "Sr": 0.0}, "threshold_shift_V": -0.44, "largest_force_left_eV_per_angstrom": 0.614, "dopants": {"Be": {"effective_coordination_number": 3.07, "oxygen_bond_angstrom": 1.553, "share_of_its_oxygens_on_Si": 0.67, "share_of_its_oxygens_on_Hf": 0.33}, "Sr": {"effective_coordination_number": 5.89, "oxygen_bond_angstrom": 2.605, "share_of_its_oxygens_on_Si": 0.93, "share_of_its_oxygens_on_Hf": 0.14}}, "Si_O_Si_bridges": 40, "oxygens_on_one_Si": 16, "O_O_bonds": 0}, "structure_from_the_learned_potentials": {"cell_angstrom": [10.5, 10.5, 28.0], "elements": "O Si Si O O Si Si O O Si O O Si O O O O O Si O O O O O O O O O Si O O Si O O O Si Si O O O Si O O O Si O O Si O O Si Si Si O Si O O O O Si O O Si Si Si O Si Si O O O O O O Hf O Hf Hf O O O O Hf Hf O Hf O O O O O O Hf Hf O O Hf Hf O O Hf O O Hf Hf O O O O Hf Hf O O Hf O O Hf O O O O O Hf O O Hf O Hf O Hf O O O O Hf O O O Hf O O O O Hf O Be Be Be O O O Sr O O Be O Be Sr O Be", "tags": "0111010000010110100011110101010100000000111101111010001110010101110110011122112221212211122212112211221222211112112111221212121112222212112211211111111111111111", "positions_angstrom": [[0.079, 10.281, 7.752], [4.427, 2.091, 15.058], [9.137, 6.152, 12.626], [0.771, 3.399, 9.863], [1.404, 2.57, 7.549], [7.183, 3.628, 9.051], [5.028, 10.358, 7.117], [2.867, 2.865, 5.438], [10.083, 4.404, 7.772], [9.795, 4.608, 6.161], [2.537, 8.238, 8.521], [4.291, 0.878, 10.94], [1.362, 2.436, 5.927], [0.691, 8.868, 10.336], [7.647, 1.249, 12.949], [9.0, 10.304, 5.593], [8.611, 5.757, 11.145], [5.268, 10.115, 8.696], [1.043, 3.939, 8.348], [8.203, 4.44, 5.81], [8.681, 9.223, 9.285], [7.157, 5.253, 9.069], [9.829, 2.845, 11.999], [1.095, 9.527, 12.86], [4.459, 1.349, 6.813], [10.26, 7.349, 12.411], [0.972, 0.906, 5.537], [1.39, 6.377, 10.199], [0.024, 10.211, 6.115], [9.96, 4.993, 13.354], [4.045, 9.175, 6.584], [3.996, 1.898, 12.157], [6.815, 3.069, 7.593], [0.403, 8.743, 5.594], [2.076, 5.134, 7.954], [9.358, 0.05, 8.805], [3.682, 5.298, 8.176], [0.218, 3.483, 5.4], [10.279, 6.094, 5.711], [7.656, 1.917, 5.474], [5.034, 4.296, 10.71], [5.325, 7.428, 14.067], [6.007, 5.363, 11.416], [2.375, 1.763, 12.479], [0.621, 7.326, 6.334], [4.047, 5.171, 9.746], [0.909, 10.484, 15.535], [7.635, 10.289, 12.342], [9.108, 9.683, 11.935], [2.228, 7.192, 6.123], [0.005, 8.887, 11.902], [4.264, 2.882, 6.285], [7.805, 0.562, 6.339], [8.265, 0.832, 7.884], [9.877, 2.641, 10.458], [5.913, 3.151, 9.965], [8.548, 3.071, 9.658], [6.435, 10.212, 6.334], [4.238, 3.925, 7.542], [6.893, 7.801, 14.106], [4.31, 6.599, 7.422], [2.178, 3.926, 14.059], [3.308, 7.849, 7.132], [1.792, 2.379, 13.895], [1.138, 7.605, 9.274], [10.097, 1.061, 9.904], [7.058, 3.302, 6.022], [7.164, 6.102, 10.483], [4.099, 3.486, 11.747], [5.545, 3.432, 5.405], [0.199, 7.421, 7.918], [4.615, 3.615, 15.448], [9.512, 7.058, 18.979], [7.011, 9.238, 13.399], [4.202, 3.676, 21.074], [0.32, 3.679, 22.548], [5.33, 8.894, 18.521], [8.263, 6.998, 17.195], [5.617, 5.431, 20.591], [3.087, 5.426, 20.786], [2.762, 0.175, 22.597], [6.708, 10.327, 18.027], [6.865, 1.925, 22.174], [0.489, 5.528, 18.386], [8.339, 5.426, 20.786], [6.866, 8.924, 22.174], [1.412, 7.284, 18.0], [10.0, 1.923, 16.854], [9.249, 8.888, 17.178], [8.011, 7.174, 22.598], [5.57, 3.679, 22.546], [5.614, 1.929, 20.589], [2.989, 4.782, 15.8], [1.616, 8.924, 22.176], [7.206, 5.058, 17.334], [9.962, 3.639, 18.814], [1.616, 5.425, 22.177], [4.203, 7.176, 21.075], [9.669, 5.487, 16.799], [7.337, 7.8, 15.657], [1.616, 1.925, 22.174], [0.32, 0.179, 22.548], [2.406, 1.958, 17.582], [9.453, 3.676, 21.074], [9.452, 7.178, 21.074], [0.32, 7.18, 22.55], [0.365, 1.93, 20.591], [8.465, 3.173, 14.787], [7.389, 2.238, 17.576], [3.918, 7.734, 15.366], [5.461, 5.586, 18.325], [3.088, 8.925, 20.786], [4.323, 7.148, 19.054], [8.643, 3.652, 16.742], [8.012, 0.175, 22.597], [1.833, 4.564, 17.347], [8.458, 0.315, 17.244], [4.392, 6.05, 16.654], [2.761, 7.173, 22.599], [3.088, 1.928, 20.785], [4.373, 0.241, 18.983], [8.338, 8.926, 20.786], [2.741, 0.156, 16.616], [2.762, 3.675, 22.6], [1.553, 10.274, 18.212], [9.452, 0.177, 21.073], [6.825, 7.622, 10.318], [5.518, 1.783, 18.289], [2.94, 9.382, 14.814], [4.201, 0.177, 21.073], [5.57, 0.18, 22.547], [0.367, 5.43, 20.592], [8.338, 1.927, 20.784], [5.569, 7.179, 22.55], [0.289, 8.781, 18.495], [0.366, 8.929, 20.59], [9.66, 0.3, 18.942], [4.057, 8.997, 16.997], [6.867, 5.425, 22.176], [5.617, 8.929, 20.591], [6.704, 7.364, 18.361], [4.821, 3.652, 18.764], [8.012, 3.675, 22.599], [0.7, 1.824, 18.476], [8.708, 0.583, 15.279], [1.525, 9.72, 14.304], [5.475, 0.157, 10.148], [8.137, 1.67, 14.311], [2.803, 1.678, 15.015], [4.835, 1.179, 16.348], [6.787, 10.207, 10.901], [2.088, 0.362, 9.683], [4.857, 1.686, 13.536], [7.849, 6.703, 13.408], [7.409, 8.961, 10.036], [0.248, 2.184, 14.247], [10.287, 1.093, 15.364], [1.762, 5.674, 12.415], [2.573, 6.435, 14.751], [9.67, 3.413, 13.482]]}, "structure_after_r2SCAN": {"cell_angstrom": [10.5, 10.5, 28.0], "elements": "O Si Si O O Si Si O O Si O O Si O O O O O Si O O O O O O O O O Si O O Si O O O Si Si O O O Si O O O Si O O Si O O Si Si Si O Si O O O O Si O O Si Si Si O Si Si O O O O O O Hf O Hf Hf O O O O Hf Hf O Hf O O O O O O Hf Hf O O Hf Hf O O Hf O O Hf Hf O O O O Hf Hf O O Hf O O Hf O O O O O Hf O O Hf O Hf O Hf O O O O Hf O O O Hf O O O O Hf O Be Be Be O O O Sr O O Be O Be Sr O Be", "tags": "0111010000010110100011110101010100000000111101111010001110010101110110011122112221212211122212112211221222211112112111221212121112222212112211211111111111111111", "positions_angstrom": [[0.079, 10.281, 7.752], [4.363, 1.601, 14.737], [9.134, 6.373, 12.882], [0.774, 3.398, 9.858], [1.404, 2.57, 7.549], [7.197, 3.626, 9.063], [5.028, 10.358, 7.117], [2.867, 2.865, 5.438], [10.083, 4.404, 7.772], [9.795, 4.608, 6.161], [2.537, 8.238, 8.521], [4.31, 0.947, 10.663], [1.362, 2.436, 5.927], [0.608, 8.786, 10.26], [7.809, 1.191, 12.667], [9.0, 10.304, 5.593], [8.402, 6.148, 11.46], [5.268, 10.115, 8.696], [1.043, 3.939, 8.348], [8.203, 4.44, 5.81], [8.648, 9.222, 9.242], [7.292, 5.241, 9.165], [9.959, 3.0, 11.966], [1.174, 9.583, 12.617], [4.459, 1.349, 6.813], [10.422, 7.331, 12.539], [0.972, 0.906, 5.537], [1.356, 6.319, 10.157], [0.024, 10.211, 6.115], [9.81, 5.045, 13.427], [4.045, 9.175, 6.584], [3.984, 1.854, 11.929], [6.815, 3.069, 7.593], [0.403, 8.743, 5.594], [2.076, 5.134, 7.954], [9.358, 0.05, 8.805], [3.682, 5.298, 8.176], [0.218, 3.483, 5.4], [10.279, 6.094, 5.711], [7.656, 1.917, 5.474], [5.008, 4.316, 10.709], [5.422, 7.117, 13.673], [5.96, 5.383, 11.42], [2.358, 1.626, 12.114], [0.621, 7.326, 6.334], [4.028, 5.18, 9.743], [0.908, 9.814, 15.436], [7.617, 10.182, 12.237], [9.036, 9.42, 11.907], [2.228, 7.192, 6.123], [0.027, 8.811, 11.838], [4.264, 2.882, 6.285], [7.805, 0.562, 6.339], [8.265, 0.832, 7.884], [9.895, 2.618, 10.442], [5.909, 3.192, 9.963], [8.539, 3.02, 9.69], [6.435, 10.212, 6.334], [4.238, 3.925, 7.542], [6.755, 7.891, 14.175], [4.31, 6.599, 7.422], [1.834, 3.407, 13.986], [3.308, 7.849, 7.132], [1.663, 1.845, 13.62], [1.137, 7.562, 9.248], [10.09, 1.032, 9.946], [7.058, 3.302, 6.022], [7.074, 6.186, 10.508], [4.053, 3.484, 11.718], [5.545, 3.432, 5.405], [0.199, 7.421, 7.918], [4.452, 3.117, 15.184], [9.449, 6.711, 18.494], [6.853, 9.264, 13.35], [4.134, 3.238, 20.592], [0.252, 3.241, 22.066], [5.43, 8.416, 18.003], [8.172, 6.66, 16.762], [5.55, 4.993, 20.109], [3.02, 4.988, 20.304], [2.694, -0.263, 22.114], [6.714, 10.022, 17.855], [6.798, 1.487, 21.692], [0.438, 5.188, 17.962], [8.271, 4.988, 20.304], [6.799, 8.486, 21.692], [1.359, 6.907, 17.52], [10.019, 1.466, 16.484], [9.147, 8.487, 16.684], [7.943, 6.736, 22.116], [5.503, 3.241, 22.064], [5.547, 1.491, 20.106], [2.906, 4.329, 15.511], [1.549, 8.486, 21.693], [7.164, 4.693, 16.84], [9.819, 3.266, 18.348], [1.549, 4.987, 21.694], [4.136, 6.738, 20.593], [9.626, 5.164, 16.406], [6.608, 7.938, 15.802], [1.549, 1.487, 21.692], [0.253, -0.259, 22.065], [2.465, 1.522, 17.126], [9.386, 3.238, 20.592], [9.385, 6.74, 20.592], [0.252, 6.742, 22.068], [0.298, 1.492, 20.108], [8.65, 2.92, 14.513], [7.33, 1.859, 17.126], [3.954, 7.25, 14.983], [5.453, 5.134, 17.92], [3.021, 8.487, 20.304], [4.334, 6.716, 18.585], [8.666, 3.301, 16.517], [7.944, -0.263, 22.114], [1.793, 4.096, 17.104], [8.382, -0.042, 16.875], [4.37, 5.58, 16.258], [2.694, 6.735, 22.116], [3.02, 1.49, 20.303], [4.298, -0.242, 18.473], [8.27, 8.488, 20.304], [2.809, -0.369, 16.365], [2.695, 3.237, 22.117], [1.571, 9.916, 17.997], [9.384, -0.261, 20.591], [6.625, 7.634, 10.085], [5.476, 1.333, 17.892], [2.985, 8.896, 14.464], [4.134, -0.261, 20.591], [5.502, -0.258, 22.065], [0.3, 4.992, 20.109], [8.271, 1.489, 20.302], [5.502, 6.741, 22.067], [0.238, 8.42, 17.974], [0.299, 8.491, 20.108], [9.625, -0.146, 18.486], [3.972, 8.45, 16.664], [6.799, 4.987, 21.693], [5.549, 8.491, 20.109], [6.784, 6.838, 18.142], [4.776, 3.223, 18.344], [7.945, 3.237, 22.116], [0.761, 1.386, 18.04], [8.702, 0.168, 14.928], [1.59, 9.35, 14.075], [5.496, 0.156, 10.082], [8.47, 1.423, 14.002], [2.79, 1.068, 14.584], [4.854, 0.646, 15.947], [6.757, 10.136, 10.827], [2.102, 0.216, 9.804], [4.882, 1.423, 13.208], [8.153, 7.007, 14.046], [7.314, 8.942, 9.88], [0.223, 1.275, 13.853], [10.323, 0.455, 15.093], [1.537, 5.11, 12.164], [2.63, 5.934, 14.328], [9.411, 3.584, 13.31]]}, "run_times": ["melt and quench of 2 cells with the learned potential PET-MAD, 64 runs (160 atoms): 2,404 to 5,234 s each on 4 vCPUs (AMD EPYC, Intel Xeon).", "r²SCAN relaxation, 128 runs (160 atoms): 104 to 851 s each on 16 vCPUs (AMD EPYC, Intel Xeon).", "HSE06 single point, 4 runs (160 atoms): 372 to 573 s each on 16 vCPUs (AMD EPYC, Intel Xeon)."]}